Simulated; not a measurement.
{"formula": "Si3N4", "space_group": "P31c", "property": "orbital make-up of the electronic states", "method": {"name": "r²SCAN, with Löwdin's projections of the states", "program": "our DFT code", "known_error": "In our tests on 61 crystals, our DFT code and VASP agreed within 0.05 eV on a centre and 1 point on a share nine times in ten, but another choice of orbitals often changes a share by 10 to 60% of itself, and typically moves a centre by 0.1 eV, or by 0.3 for an early metal's d and 0.7 for a metal's p."}, "notes": ["Our DFT code projects the states on free atoms' orbitals, made orthogonal by Löwdin's method, and our own script averages over energy, so counts and shares are approximate.", "A shell's centre is the mean energy of the middle 80% of its filled states, over all its element's atoms, and its marks are the means around their 10% and 90% points. Its count includes its share of the bonds, so a formally empty shell has one too.", "What a shell has below the lowest energy that is counted, as in the 2s bands of N, O and F, is left out, so its count can be short.", "Energies are from the valence-band top, and states are counted down to −12 eV. A shell may have gaps between its marks, so its centre is a mean and needn't be a level. Weight in a distant band can pull a mark far out, and the centre too.", "The shares of the highest filled and the lowest empty state are means over any states that are degenerate with them. Those within 0.3 eV can differ, since a flatter band nearby can outweigh that state.", "The rest of the states lies in shells that aren't named, such as most elements' outer s, or in no orbital, as between the atoms.", "The remaining notes are on the crystal's structure and ground state.", "The gap in r²SCAN is typically 20 to 30% too narrow, by our tests."], "values": {"filled_shells": {"Si 3p": {"electrons_per_atom": 1.1, "centre_eV": -5.22, "lower_mark_eV": -7.8, "upper_mark_eV": -2.6}, "N 2p": {"electrons_per_atom": 4.6, "centre_eV": -3.91, "lower_mark_eV": -7.9, "upper_mark_eV": -1.0}}, "shares_within_0.3_eV_of_the_valence_band_top_percent": {"N 2p": 94, "Si 3p": 4, "the rest": 3}, "shares_within_0.3_eV_of_the_conduction_band_bottom_percent": {"Si 3p": 54, "N 2p": 7, "the rest": 39}, "shares_of_the_highest_filled_state_percent": {"N 2p": 95, "Si 3p": 3, "the rest": 2}, "shares_of_the_lowest_empty_state_percent": {"Si 3p": 56, "N 2p": 6, "the rest": 38}}, "structure": {"cell": {"a": 7.752, "c": 5.619}, "sites": [["Si", "6c", 0.082, 0.5125, 0], ["Si", "6c", 0.0863, 0.8328, 0.2922], ["N", "2a", 0, 0, 0.2928], ["N", "2b", "1/3", "2/3", 0.9445], ["N", "6c", 0.0034, 0.6852, 0.0386], ["N", "6c", 0.0455, 0.3902, 0.2727]], "relaxed_in": "r²SCAN", "starting_structure": "a calculated one from the Materials Project"}, "ground_state": {"method": "r²SCAN", "program": "our DFT code", "energy_above_hull_meV_per_atom": 0, "magnetic_order": "none"}, "run_times": {"this_property": ["Our DFT code, r²SCAN single point with density of states (28 atoms, 80 k-points, 810-point k-mesh for the density of states): 50 s on 16 vCPUs (Intel Xeon)."]}}